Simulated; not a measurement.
{"property": "capture of carriers at a defect's level", "host": "Hf₀.₅Zr₀.₅O₂ in hafnia's polar orthorhombic form, with Hf and Zr in alternate (001) planes", "formula": "HfZrO4", "space_group": "Pc", "defect": "N on a site of O next to Y on a site of Zr", "symbol": "N_O–Y_Zr", "level": "(+1/0)", "lies_on": "site 2 of O's 4 kinds (2 Hf and 1 Zr at a mean 2.11 Å in the crystal)", "series": ["Capture at the levels of N_O–Y_Zr in Hf₀.₅Zr₀.₅O₂ in hafnia's polar orthorhombic form, with Hf and Zr in alternate (001) planes", "Capture at the (+1/0) level of N_O in Hf₀.₅Zr₀.₅O₂ in hafnia's polar orthorhombic form, with Hf and Zr in alternate (001) planes, alone and with a neighbouring defect", "Capture at the (+1/0) level of Y_Zr in Hf₀.₅Zr₀.₅O₂ in hafnia's polar orthorhombic form, with Hf and Zr in alternate (001) planes, alone and with a neighbouring defect"], "method": "Every value is calculated by DFT, and not measured, in our plane-wave PAW DFT code. Each is under its method's name: the screened hybrid HSE06; DD-r²SCAN, which is r²SCAN with a share of 1/ε∞ = 0.205 of unscreened exact exchange; the middle-range hybrid HISS; or plain r²SCAN, whose gap is too narrow. The cell has 144 sites, on r²SCAN's lattice, with one mean-value k-point and smooth cutoffs centred on 510 eV (HSE06 and HISS) and 540 eV (DD-r²SCAN and r²SCAN). Each charge's start came from a search of many sites, shapes and spins in r²SCAN and HSE06, on an earlier build. HSE06 relaxed those starts. To find two states that a downhill path joins, one charge's structure is then given the other charge and relaxed. Each method relaxed both states at those spins, and followed each along the line through the minima, with closed shells kept unpolarised. Lower electronic states were searched for at both minima's structures, and not at the other points. The points take a looser SCF tolerance than the default, which moved a test's energy by under 0.2 meV. Where the carrier leaves its orbital on the defect, the difference of the two curves is extended as a straight line. Levels have Kumagai and Oba's correction (Phys. Rev. B 89, 195205), and count from that method's own band edges. The ions beyond the cell are added, as a second vibration that a point charge displaces, to the relaxation energies, Huang–Rhys factors, light, barriers and cross-sections. Cross-sections follow Alkauskas, Yan and Van de Walle (Phys. Rev. B 90, 075202), on each method's anharmonic curves. All take HSE06's electron–phonon coupling with the bands within 26 meV of the edge, uncorrected for the cell's charge, and a point charge's Sommerfeld factor at HSE06's harmonic mean mass. That analysis is by our own code. There is no spin–orbit coupling, dispersion term, vibrational entropy or narrowing of the gap by vibrations.", "lab_check": {"result": "This kind missed most of the marks that were set before it was compared with measurements. Only its levels passed. The figures are HSE06's, mostly for Si, Ge and GaN, and no gate oxide or silicon nitride was checked.", "levels": "Passed in HSE06 and DD-r²SCAN, and missed in the other two. 55 of 57 were found, and missed by 0.13 eV on average (10% of the gap), and by up to 0.67. DD-r²SCAN's missed by 0.13, HISS's by 0.18 and r²SCAN's by 0.28. Differences within a host missed by 0.14 eV, which is 90% of their mean size, though those over 0.2 eV had the right sign in 93% of pairs. The only three in oxides (Ga₂O₃ and ZnO) were all about 0.4 eV too shallow (34 to 71% of their depth). HSE06's gaps of GaN and AlN are 8% too narrow, and the other hybrids' 5 to 16% too wide. Oxides' gaps may be further off.", "relaxation_energies": "Missed. 20 were too large by 0.17 eV on average (53% of the measured mean), as an offset and not a factor, and the other hybrids' were larger still. In GaN about 0.07 eV of that comes from how the measured ones are defined. Changes within a host were good to 28%, and those over 0.1 eV had the right sign in 96% of pairs. Ten phonon energies were 37% too low, largely as they leave out the ions beyond the cell.", "light": "Missed. All 16 energies were too low, by 0.45 eV on average (17%; DD-r²SCAN's missed by 12% and HISS's by 11%) and by up to 1.3 in ZnO, though changes over 0.2 eV within a host all had the right sign. Ten widths in GaN were within 11% on average, but their order was unreliable.", "cross_sections": "Missed badly. 30 of 44 got a value. The 16 that release under three times their relaxation energy were off by a median factor of 10, and by up to 10⁵. The other 14 were off by a median factor of about 6,000, and by up to 10¹⁰ or more, nearly all too low, as were all 7 at attractive centres.", "barriers": "Missed. The cross-sections' own had a value for only 11, which missed by 0.02 eV on average, or as much as their size. Of the 16 classical barriers on the curves, 8 were under 0.1 eV, and the rest were 0.12 to 2.3 eV. So a high barrier or a small cross-section here doesn't show that the real capture is slow."}, "known_error": "A random sample, of 69 levels of 25 defects, was repeated in HSE06 in a cell about twice as large, at one k-point. In gaps over 2 eV the levels moved by 0.3% of the gap on average, the relaxation energies by 1.5% of their mean and the barriers by 5% of theirs. In narrower gaps those were 1.3%, 7% and 27%, the last mostly in a few cases. Cross-sections typically moved under twofold, but at worst by over 10⁵ (in Ge). By the later, fuller set of those repeats, about one in nine distances between the minima, and one in seven Huang–Rhys factors, moved by 10% or more. Searching 26 crossings in all coordinates changed their barriers by about 20% of their mean, and lowered 5 by over 0.1 eV. In a small cell, VASP's HSE06 repeated 172 sums of the two relaxation energies to 0.3% of their mean in the wider gaps, and to 0.5% in the narrower. In one more it ended in another electronic state, and was 55% higher. A barrier that rests on an extended curve is rough. Searching 61 defects again, with three times the random moves, found a lower state at 7 of their 183 stable charges (4%).", "definitions": "Q is the mass-weighted distance along the straight line from the higher charge's minimum (x = 0) to the lower's (x = 1). A charge's relaxation energy is its energy at the other's structure above its own minimum. Its phonon energy is from the cell's curvature along Q about that minimum, and its Huang–Rhys factor counts the phonons in its relaxation. A barrier on the curves is the least classical energy at which the two states meet, with the carrier at its band's edge. Tunnelling or a crossing off the line can make a real activation energy far lower, and a repulsive centre's field adds to it. Marcus's is (released − λ)²/4λ, for the mean relaxation energy λ, where the two are within twofold. A capture is inverted if it releases more than the final charge's relaxation energy. Light's energies are vertical ones, between the level and that band's edge. They're given where they lie in the gap and both charges keep the carrier on the defect, and don't show that it glows. A width is at half height, for a Gaussian. It takes one vibration along the line for all those in the cell, and so is narrower than they would give wherever soft and stiff ones both take part. A cross-section is for direct capture by many phonons alone, into one final structure, and is the coefficient over √(3kT/m), with the density-of-states mass. It leaves out capture through excited or hydrogen-like states, other vibrations, Auger capture and light, so a real one can be far larger. The carrier is taken to be in its band, though many oxides trap holes by themselves. A host's atom between the sites, with an empty site beside it, has sometimes just swung aside by about 1 Å, with its bonds whole. A small v is a vacancy.", "notes_with_values_in_HSE06_unless_they_name_another_method": ["In this host HSE06 traps a hole with no defect, about 0.35 eV from its band's edge. So a defect binds one only by as much as its level is deeper than that."], "band_gap_eV": {"HSE06": 5.62, "DD-r²SCAN": 6.33, "HISS": 6.49, "r²SCAN": 4.47}, "level_above_valence_band_eV": {"HSE06": 2.01, "DD-r²SCAN": 2.39, "HISS": 2.61, "r²SCAN": 1.22}, "distance_between_the_minima_u½Å": {"HSE06": 2.86, "DD-r²SCAN": 2.87, "HISS": 2.85, "r²SCAN": 2.81}, "longest_move_of_an_atom_Å": {"HSE06": 0.15, "DD-r²SCAN": 0.15, "HISS": 0.15, "r²SCAN": 0.15}, "part_of_each_relaxation_energy_from_ions_beyond_the_cell_eV": 0.29, "states": [{"charge": 1, "net_spin_μB": 1, "structure_in_HSE06": "One N lies 0.57 Å from a 3-fold site of O, with 1 O at 1.35 Å, 2 Hf at 2.16 to 2.22 Å and 1 Y at 2.62 Å. One Y lies on a 7-fold site of Zr, with 7 O at 2.15 to 3.02 Å and 1 N at 2.62 Å. Those two atoms are 2.62 Å apart. Of the host's other atoms, these have drawn apart: Hf–O from 2.14 to 3.10 Å.", "relaxation_energy_eV": {"HSE06": 1.32, "DD-r²SCAN": 1.36, "HISS": 1.42, "r²SCAN": 1.18}, "phonon_energy_meV": {"HSE06": 34, "DD-r²SCAN": 34, "HISS": 35, "r²SCAN": 33}, "Huang_Rhys_factor": {"HSE06": 34.0, "DD-r²SCAN": 35.0, "HISS": 36.0, "r²SCAN": 31.0}}, {"charge": 0, "net_spin_μB": 0, "structure_in_HSE06": "One N lies 0.53 Å from a 3-fold site of O, with 1 O at 1.51 Å, 2 Hf at 2.13 to 2.14 Å, 1 Y at 2.40 Å and 1 Zr at 2.83 Å. One Y lies on a 7-fold site of Zr, with 7 O at 2.16 to 2.99 Å and 1 N at 2.40 Å. Those two atoms are 2.40 Å apart. Of the host's other atoms, these have drawn apart: Hf–O from 2.14 to 2.93 Å.", "relaxation_energy_eV": {"HSE06": 1.31, "DD-r²SCAN": 1.34, "HISS": 1.39, "r²SCAN": 1.23}, "phonon_energy_meV": {"HSE06": 32, "DD-r²SCAN": 33, "HISS": 34, "r²SCAN": 31}, "Huang_Rhys_factor": {"HSE06": 35.0, "DD-r²SCAN": 36.0, "HISS": 36.0, "r²SCAN": 34.0}}], "electron_capture": {"reaction": "N_O–Y_Zr(+1) + e⁻ → N_O–Y_Zr(0)", "centre": "attractive", "energy_released_eV": {"HSE06": 3.61, "DD-r²SCAN": 3.94, "HISS": 3.89, "r²SCAN": 3.24}, "Marcus's_barrier_eV": {"HSE06": 1.0, "DD-r²SCAN": 1.24, "HISS": 1.09, "r²SCAN": 0.86}, "emitted_light_eV": {"HSE06": 2.3, "DD-r²SCAN": 2.59, "HISS": 2.49, "r²SCAN": 2.01}, "its_width_at_0_K_eV": {"HSE06": 0.56, "DD-r²SCAN": 0.56, "HISS": 0.58, "r²SCAN": 0.54}, "absorbed_light_that_frees_the_carrier_eV": {"HSE06": 4.93, "DD-r²SCAN": 5.3, "HISS": 5.31, "r²SCAN": 4.42}, "doubts_on_the_cross_section": "An attractive centre often captures much faster through its hydrogen-like states.", "direct_multiphonon_cross_section_at_300_K_cm²": {"HSE06": "under 1e-24", "DD-r²SCAN": "under 1e-24", "HISS": "under 1e-24", "r²SCAN": 1.9e-23}, "in_HSE06": {"coupling_eV_per_u½Å": 0.0068, "coupling_taken_at": "N_O–Y_Zr(0)", "Sommerfeld_factor_at_300_K": 9.2}}, "hole_capture": {"reaction": "N_O–Y_Zr(0) + h⁺ → N_O–Y_Zr(+1)", "centre": "neutral", "energy_released_eV": {"HSE06": 2.01, "DD-r²SCAN": 2.39, "HISS": 2.61, "r²SCAN": 1.22}, "barrier_rests_on_an_extended_curve_in": "DD-r²SCAN", "barrier_on_the_curves_eV": {"r²SCAN": 0.0}, "Marcus's_barrier_eV": {"HSE06": 0.09, "DD-r²SCAN": 0.2, "HISS": 0.26, "r²SCAN": 0.0}, "emitted_light_eV": {"HSE06": 0.69, "DD-r²SCAN": 1.03, "HISS": 1.19}, "its_width_at_0_K_eV": {"DD-r²SCAN": 0.56, "HISS": 0.58}, "absorbed_light_that_frees_the_carrier_eV": {"HSE06": 3.32, "DD-r²SCAN": 3.74, "HISS": 4.0, "r²SCAN": 2.46}, "direct_multiphonon_cross_section_at_300_K_cm²": {"HSE06": 4.2e-17, "DD-r²SCAN": 2.2e-18, "HISS": 6.7e-19, "r²SCAN": 5.3e-16}, "its_range_among_the_hybrids_in_decades": 1.8, "in_HSE06": {"coupling_eV_per_u½Å": 0.0045, "coupling_taken_at": "N_O–Y_Zr(+1)", "Sommerfeld_factor_at_300_K": 1.0, "coefficient_at_300_K_cm³_per_s": 3.1e-10, "cross_section_cm²": {"150 K": 3e-17, "450 K": 5.8e-17}, "its_activation_energy_near_300_K_eV": 0.02}}, "agreement_between_methods": {"the_level_lies": {"in the gap's lower half": "HSE06, DD-r²SCAN, HISS and r²SCAN"}, "the_lower_barrier_on_the_curves_is": {"the hole's": "HSE06, DD-r²SCAN, HISS and r²SCAN"}, "the_electron's_capture_is": {"inverted": "HSE06, DD-r²SCAN, HISS and r²SCAN"}, "the_hole's_capture_is": {"inverted": "HSE06, DD-r²SCAN, HISS and r²SCAN"}, "range_of_λ_among_the_hybrids_as_percent_of_its_mean": 7}, "atoms_in_HSE06": {"orbital_that_takes_the_carrier": "By Löwdin's projections at x = 0.5 and one k-point, which can make like atoms differ, it has 56% on N1 (mostly p), 18% on O1 (mostly p) and 5% on Hf2 (mostly d), and 1% on the half of the atoms that is furthest from the defect.", "bonds_and_near_distances_that_change_most_Å_from_+1_to_0": ["N1–Y1 2.616 → 2.403", "Hf3–O1 3.099 → 2.933", "Zr1–N1 2.986 → 2.825", "O1–N1 1.353 → 1.509", "O6–Y1 2.301 → 2.400", "Zr1–O1 2.260 → 2.161"], "columns": "atom | place at x = 0, in Å from the defect's middle | move to x = 1, in Å | moments at x = 0 and 1, in μB | Bader charges likewise", "nearest_atoms": ["N1 | -0.56 -0.64 0.99 | 0.04 -0.01 -0.14 | 0.57 0.00 | -0.59 -1.05", "Y1 | 0.56 0.64 -0.99 | -0.06 -0.05 0.05 | 0.04 0.00 | 2.27 2.26", "O1 | -1.86 -0.93 0.79 | -0.12 -0.06 0.02 | 0.23 0.00 | -0.83 -0.97", "O2 | 1.39 -1.19 -1.75 | 0.03 0.03 -0.04 | 0.00 0.00 | -1.38 -1.38", "Hf1 | -1.83 0.95 1.72 | 0.04 -0.08 -0.04 | 0.01 0.00 | 2.70 2.71", "O3 | 1.94 1.69 0.37 | -0.01 0.01 0.00 | 0.00 0.00 | -1.40 -1.40", "Hf2 | 0.90 -2.22 1.58 | -0.07 0.08 -0.01 | 0.04 0.00 | 2.74 2.73", "O4 | -0.62 2.06 -2.29 | -0.01 0.00 0.00 | 0.00 0.00 | -1.40 -1.40", "O5 | -1.27 -0.45 -1.81 | -0.01 0.00 -0.07 | 0.01 0.00 | -1.36 -1.36", "O6 | 2.15 1.71 -2.28 | 0.00 0.00 0.00 | 0.00 0.00 | -1.39 -1.39", "O7 | -0.73 2.05 0.36 | -0.01 0.04 0.01 | 0.01 0.00 | -1.39 -1.39", "O8 | -0.73 -3.14 0.25 | -0.03 -0.06 0.01 | 0.00 0.00 | -1.38 -1.38", "O9 | -1.31 -0.28 3.47 | -0.01 0.00 0.04 | 0.03 0.00 | -1.35 -1.36", "Zr1 | -2.05 -2.15 -1.11 | 0.03 0.05 0.06 | 0.01 0.00 | 2.72 2.72", "Hf3 | -4.58 -2.15 1.66 | 0.03 0.01 0.00 | 0.00 0.00 | 2.75 2.75"]}, "curves_in_HSE06": {"columns": "x | Q in u½Å | the cell's energy in eV above its own minimum, of N_O–Y_Zr(+1) | of N_O–Y_Zr(0). Brackets mark a point that the curve leaves out, as one charge's electrons are changing their state there or before it, and a dash one that wasn't obtained.", "points": ["-1.50 | -4.29 | 2.591 | 6.206", "-1.10 | -3.15 | 1.400 | 4.481", "-0.73 | -2.08 | 0.604 | 3.051", "-0.36 | -1.03 | 0.146 | 1.896", "0.00 | 0.00 | 0.000 | 1.026", "0.25 | 0.72 | 0.068 | 0.577", "0.50 | 1.43 | 0.269 | 0.256", "0.75 | 2.15 | 0.595 | 0.064", "1.00 | 2.86 | 1.035 | 0.000", "1.37 | 3.92 | 1.865 | 0.139", "1.77 | 5.06 | (2.680) | 0.600", "2.17 | 6.23 | – | 1.399", "2.60 | 7.45 | – | 2.597"]}, "host_crystal": {"primitive_cell_Å": ["0.0000 5.0511 0.0000", "-0.0077 0.0000 5.0781", "5.2654 0.0000 -0.0080"], "supercell_matrix": [[-2, 1, -1], [1, -2, -1], [-1, -2, 1]], "nearest_image_Å": 12.5, "means_over_directions_in_r²SCAN": {"optical_permittivity": 4.88, "static_permittivity": 23.6, "mean_longitudinal_optical_phonon_meV": 83}, "masses_of_one_band_and_valley_in_HSE06": {"electron": {"density_of_states": 1.8, "harmonic_mean": 1.8}, "hole": {"density_of_states": 2.5, "harmonic_mean": 1.7}}}, "run_times": ["HSE06 relaxation and search for lower electronic states in our DFT code, 3 runs (144 atoms): 30 to 45 s each on one H100.", "HSE06 in our DFT code: both charges' relaxations, the points of both curves, and the searches for lower electronic states (144 atoms): 222 s on one H100.", "HSE06 relaxation of the perfect supercell, and band edges in the primitive cell, in our DFT code (144 atoms): 24 s on one H200.", "HSE06 electron–phonon couplings with the band edges in our DFT code (144 atoms): 166 s on one H100.", "DD-r²SCAN in our DFT code: both charges' relaxations, the points of both curves, and the searches for lower electronic states (144 atoms): 336 s on one H100.", "DD-r²SCAN relaxation of the perfect supercell, and band edges in the primitive cell, in our DFT code (144 atoms): 24 s on one H200.", "HISS in our DFT code: both charges' relaxations, the points of both curves, and the searches for lower electronic states (144 atoms): 336 s on one H100.", "HISS relaxation of the perfect supercell, and band edges in the primitive cell, in our DFT code (144 atoms): 34 s on one H200.", "r²SCAN in our DFT code: both charges' relaxations, the points of both curves, and the searches for lower electronic states (144 atoms): 794 s on 32 vCPUs (Intel Xeon 6975P-C).", "r²SCAN relaxation of the perfect supercell, and band edges in the primitive cell, in our DFT code (144 atoms): 17 s on 32 vCPUs (AMD EPYC)."]}